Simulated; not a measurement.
{"formula": "VTeSe4", "space_group": "P-1", "property": "electric field gradients and quadrupole couplings", "method": {"name": "r²SCAN+rVV10", "program": "dft", "known_error": "In our tests on 74 crystals, none a known magnet or with a U, 83 quadrupole couplings lay typically 10% from the measured ones, but small ones can be far off, and in four salts with nearly degenerate d orbitals Fe's Mössbauer splittings were mostly 1.6 to 3 times too large."}, "notes": ["The gradients are for atoms at rest. Vzz is the tensor's principal value of largest size. A coupling is the size of eQVzz/h, for the isotope's tabulated quadrupole moment Q (Stone, IAEA, INDC(NDS)-0833, 2021). A site's number counts its element's sites in the structure's order.", "Spin–orbit coupling is left out, which can move the gradients at and beside Te. In our tests it moved some heavy elements' by next to nothing, and Bi's in Bi₂Se₃ by over half.", "The gradients are those of the magnetic state, whose order, uneven filling of the orbitals or slight distortion can give a site a gradient or an asymmetry that the structure's symmetry forbids. Where it makes a site's atoms differ, the largest is given. An NQR line leaves out the hyperfine field of that order, which would split it.", "The remaining notes are on the crystal's structure and ground state.", "Without a U, r²SCAN+rVV10 can turn an insulating sulfide or selenide with moments into a metal, as r²SCAN did GaV₄S₈ in our tests, though most such metals had no gap in HSE06 either.", "r²SCAN+rVV10 can give a metal moments that are too large, or that the real one lacks, and can choose the wrong order."], "caution": "Some of these results are doubtful; see the notes after them.", "values": {"sites": {"V": {"Vzz_1e21_V_per_m2": 1.56, "asymmetry": 0.85, "Vzz_axis": "at 48° to its shortest bond (to Se)", "isotope": "51V", "quadrupole_coupling_size_MHz": 1.96, "highest_NQR_line_MHz": 0.388}, "Te": {"Vzz_1e21_V_per_m2": 48.1, "asymmetry": 0.47}, "Se1": {"Vzz_1e21_V_per_m2": 21.2, "asymmetry": 0.78}, "Se2": {"Vzz_1e21_V_per_m2": 38.3, "asymmetry": 0.19}, "Se3": {"Vzz_1e21_V_per_m2": 43.6, "asymmetry": 0.01}, "Se4": {"Vzz_1e21_V_per_m2": 20.3, "asymmetry": 0.17}}}, "structure": {"cell": {"a": 6.423, "b": 6.941, "c": 7.3, "alpha": 100.9, "beta": 103.66, "gamma": 102.07}, "sites": [["V", "2i", 0.2741, 0.5038, 0.4982], ["Te", "2i", 0.198, 0.9537, 0.0549], ["Se", "2i", 0.032, 0.3871, 0.7249], ["Se", "2i", 0.0946, 0.7892, 0.6069], ["Se", "2i", 0.3965, 0.393, 0.1987], ["Se", "2i", 0.4658, 0.2463, 0.6059]], "relaxed_in": "r²SCAN+rVV10", "starting_structure": "a calculated one from the Alexandria database"}, "ground_state": {"method": "r²SCAN+rVV10", "program": "dft", "energy_above_hull_meV_per_atom": 79, "magnetic_order": "antiferromagnetic"}, "notes_on_the_results": {"notes": ["By Löwdin's projections, V's d orbitals hold 3.85 electrons, and dxy + dx²−y² − (dxz + dyz)/2 − dz² is +0.13, with z along the axis of Vzz. These counts move charge from anions to cations, so they compare only between sites with like neighbours, and to about 0.03 electron. A positive imbalance makes Vzz more positive, but uneven p orbitals, which aren't counted, often outweigh it.", "At Te, Se1, Se2, Se3 and Se4, a coarser mesh of k-points may change the gradient by up to a quarter, or by 0.04 × 10²¹ V/m² where it is small.", "Where the asymmetry is near 1, Vzz's sign and axis say little."]}, "run_times": {"this_property": ["r²SCAN+rVV10 single point with electric field gradients, 2 runs (24 atoms, spin-polarised): 5.4 min (160 k-points) and 48 min (324 k-points) on 16 vCPUs (AMD EPYC).", "r²SCAN+rVV10 single point (24 atoms, 192 k-points, spin-polarised): 10 min on 16 vCPUs (AMD EPYC).", "Together these used 17 vCPU-hours."]}}